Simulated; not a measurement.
{"formula": "CuTeF6", "space_group": "Cc", "property": "Bader charges", "method": {"name": "r²SCAN+U (U = 3 eV on Cu), with Bader's analysis of the density", "program": "our DFT code", "known_error": "In our tests on over 100 crystals, our DFT code's and VASP's mean charges of an element differed by 0.01 e in the median, and by about 0.3 e at most, in perchlorates, where our DFT code's match a calculation with all the electrons."}, "notes": ["A Bader charge is not an oxidation state: in a salt it's usually smaller, and in an alloy it also counts how the atoms share the space.", "Our own script averages the atoms' charges, and gives any maximum of the density on a bond between two like atoms of a non-metal or metalloid to those atoms.", "The values leave out spin–orbit coupling.", "The remaining notes are on the crystal's structure and ground state.", "In our tests on five chlorides and bromides, the gap in r²SCAN with a U was up to 1.5 eV too narrow. We have tested no fluoride, whose gap may be several eV too narrow.", "r²SCAN+U can choose the wrong magnetic order, or give one to a crystal that really has none.", "With a U, an order of the d orbitals can distort a crystal far more than it really does."], "caution": "The crystal's structure or ground state is in some doubt; see the notes after the results.", "values": {"mean_charges_e": {"Cu": 1.44, "Te": 2.82, "F": -0.71}, "mean_basin_volumes_Å3": {"Cu": 10.9, "Te": 14.5, "F": 14.9}}, "structure": {"cell": {"a": 4.811, "b": 9.146, "c": 10.685, "beta": 102.46}, "sites": [["Cu", "4a", 0, 0.055, 0], ["Te", "4a", 0.1581, 0.276, 0.7473], ["F", "4a", 0.0524, 0.2451, 0.3165], ["F", "4a", 0.1515, 0.0783, 0.8473], ["F", "4a", 0.2182, 0.4357, 0.9072], ["F", "4a", 0.2283, 0.1443, 0.617], ["F", "4a", 0.2625, 0.1881, 0.0818], ["F", "4a", 0.2891, 0.4323, 0.6419]], "relaxed_in": "r²SCAN+U (U = 3 eV on Cu)", "starting_structure": "a calculated one from the Alexandria database"}, "ground_state": {"method": "r²SCAN+U", "program": "our DFT code", "energy_above_hull_meV_per_atom": 65, "magnetic_order": "antiferromagnetic"}, "notes_on_the_results": {"notes": ["The remaining notes are on the crystal's structure and ground state.", "The crystal's relaxation moved far from the starting structure.", "The crystal's relaxation began in space group P-31c with 16 atoms in the primitive cell, and didn't keep that symmetry."]}, "run_times": {"this_property": ["Our DFT code, r²SCAN+U single point with Bader charges (16 atoms, 180 k-points, spin-polarised): 57 s on 16 vCPUs (AMD EPYC)."]}}